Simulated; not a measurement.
{"formula": "BaAg8In4", "space_group": "I4/mmm", "property": "electric field gradients and quadrupole couplings", "method": {"name": "r²SCAN", "program": "dft", "known_error": "In our tests on 74 crystals, 83 quadrupole couplings of various elements lay typically 10% from the measured ones, and within 25% four times in five, though small ones can be far off."}, "notes": ["The gradients are for atoms at rest. Vzz is the tensor's principal value of largest size. A coupling is the size of eQVzz/h, for the isotope's tabulated quadrupole moment Q (Stone, IAEA, INDC(NDS)-0833, 2021). A site's number counts its element's sites in the structure's order.", "Spin–orbit coupling is left out, which can move the gradients at and beside In. In our tests it moved some heavy elements' by next to nothing, and Bi's in Bi₂Se₃ by over half."], "caution": "Some of these results are doubtful; see the notes after them.", "structure": {"cell": {"a": 9.839, "c": 5.771}, "sites": [["Ba", "2a", 0, 0, 0], ["Ag", "8i", 0.3546, 0, 0], ["Ag", "8j", 0.2749, 0.5, 0], ["In", "8f", 0.25, 0.25, 0.25]], "relaxed_in": "r²SCAN", "starting_structure": "a guess, made by putting other elements into a known structure and scaling its cell"}, "values": {"sites": {"Ba": {"Vzz_1e21_V_per_m2": 1.78, "asymmetry": 0.0, "isotope": "137Ba", "quadrupole_coupling_size_MHz": 10.2, "highest_NQR_line_MHz": 5.09}, "Ag1": {"Vzz_1e21_V_per_m2": -2.96, "asymmetry": 0.85}, "Ag2": {"Vzz_1e21_V_per_m2": -3.52, "asymmetry": 0.28}, "In": {"Vzz_1e21_V_per_m2": -4.9, "asymmetry": 0.04, "Vzz_axis": "at right angles to c", "isotope": "115In", "quadrupole_coupling_size_MHz": 91.5, "highest_NQR_line_MHz": 15.2}}}, "ground_state": {"method": "r²SCAN", "program": "dft", "energy_above_hull_meV_per_atom": 93, "magnetic_order": "none"}, "notes_on_the_results": {"notes": ["At In, a coarser mesh of k-points changes the gradient by 17%.", "Among the atoms of In, Vzz lies along 4 different directions.", "By Löwdin's projections, In's p orbital along the axis of Vzz holds 0.95 electrons, and the two across it 0.86 each on average. These counts move charge from anions to cations, so they compare only between sites with like neighbours, and to about 0.03 electron. In our tests an imbalance of under 0.2 electron followed the gradient poorly.", "At Ba, Ag1 and Ag2, a coarser mesh of k-points may change the gradient by up to a quarter, or by 0.04 × 10²¹ V/m² where it is small.", "Where the asymmetry is near 1, Vzz's sign and axis say little."]}, "run_times": {"this_property": ["r²SCAN single point with electric field gradients (13 atoms, 768 k-points): 24 s on 16 vCPUs (Intel Xeon).", "r²SCAN single point with electric field gradients (13 atoms, 320 k-points): 54 s on 4 vCPUs (Intel Xeon).", "r²SCAN single point (13 atoms, 320 k-points): 70 s on 4 vCPUs (Intel Xeon).", "Together these used 15 vCPU-minutes."]}}